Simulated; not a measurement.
{"material": "amorphous SiO₂/largely crystalline HfO₂ with an oxide layer of 75% P and 25% Po", "family": "dipole layers between amorphous silica and largely crystalline hafnia", "design": {"dopant": "P", "codopant": "Po", "share": 25}, "added_cations_1e14_per_cm2": {"P": 5.44, "Po": 1.81}, "method": "Learned potentials made this structure. NEP89 quenched the two films, and PET-MAD relaxed them, and then, with every mass set to 25 u, melted the middle of the stack at 5000 K, held it at 3200 K for 4.5 ps, cooled it to 1400 K in 9 ps and then to 100 K, and relaxed it. r²SCAN at 500 eV (PAW, Γ point, dipole correction) then relaxed it for up to 12 steps, towards 0.12 eV/Å. Atoms tagged 0 stayed where the potentials put them, and those tagged 2 moved as one body. The undoped stacks' and crystalline oxides' values were calculated beforehand in the DFT code, with the same PAW files. A threshold shift is the vacuum step of a blank, which is the same stack with a layer of HfO₂, less this stack's. In trials with P alone, no chain of bonds joined the silica to the hafnia in 3 of 16 cells. The shift of such a cell is that of two separate faces with the oxide between them, and not of a bonded gate stack.", "check_against_measurements": "This method missed its check: for six elements, differences between mean shifts were 0.32 V off, where 0.25 was allowed and predicting no change gives 0.44. That supports a large change's direction, and not its size. The other quantities are unchecked. No measured shift was compared for P. No measured shift was compared for Po.", "limits": "There is no silicon channel, gate metal or fixed charge, and the layer was put at the interface by hand. The potentials have no explicit long-range electrostatics. PET-MAD's energies favour large dipoles more than r²SCAN's do, so it probably exaggerates differences between layers. The slab's free faces can set its gap. The melt's height is fixed by an assumed volume for each oxide, which the added thickness mostly repeats.", "note": "This is one small glass. Its step scatters from glass to glass by 0.6 to 1.2 V, depending on the layer, so only the mean of many is a prediction. A state's shares are as the DFT code divides it among the atoms, and another division would give other shares.", "zero_of_the_shifts": "The blank only adds HfO₂ to HfO₂, which should shift nothing, yet its vacuum step lies 0.26 ± 0.05 V from that of the stack with no layer, for an unknown cause. So the zero of these shifts is unsure by about that much, and those from the blank were mostly more negative than the measured ones.", "threshold_shift_of_all_cells_V": {"mean": -1.216, "standard_error": 0.086, "cells": 121, "mean_from_the_stack_with_no_layer": -0.967}, "r2SCAN": {"vacuum_step_hafnia_less_silica_eV": 0.204, "slab_gap_eV": 2.683, "highest_filled_state_shares": {"O": 0.95, "Si": 0.0, "Hf": 0.05, "P": 0.0, "Po": 0.0}, "lowest_empty_state_shares": {"O": 0.47, "Si": 0.02, "Hf": 0.01, "P": 0.02, "Po": 0.47}, "threshold_shift_V": -1.22, "largest_force_left_eV_per_angstrom": 0.087, "dopants": {"P": {"effective_coordination_number": 3.92, "oxygen_bond_angstrom": 1.537, "share_of_its_oxygens_on_Si": 0.09, "share_of_its_oxygens_on_Hf": 0.55}, "Po": {"effective_coordination_number": 4.06, "oxygen_bond_angstrom": 2.125, "share_of_its_oxygens_on_Si": 0.22, "share_of_its_oxygens_on_Hf": 0.22}}, "Si_O_Si_bridges": 45, "oxygens_on_one_Si": 6, "O_O_bonds": 0}, "structure_from_the_learned_potentials": {"cell_angstrom": [10.5, 10.5, 30.0], "elements": "O Si O O O Si Si Si Si O O Si O O O O Si O O O O O O Si O Si O O O O O Si O O O O Si O O Si O O Si O Si Si O O O Si Si Si Si O Si Si O Si O O O Si Si O O O O O O O O O O Hf O O O Hf Hf Hf O O O Hf O O O O Hf Hf Hf Hf O Hf Hf O O O O O Hf Hf O O O Hf Hf Hf O O O O O O O Hf O O O O O O O Hf O O Hf Hf Hf O O Hf O O O O Hf O O O O O O Hf O O P O Po P O O O O P O O O O O O O Po P O O P O P O O", "tags": "100111011111110000011000110101110111101010111000010100011101000001110001222211122121211111112122112221212221222211121112211212122111221122112212111111111111111111111111111", "positions_angstrom": [[5.211, 6.924, 11.384], [4.524, 10.298, 5.796], [1.972, 4.996, 6.342], [3.225, 0.037, 9.681], [1.835, 5.104, 10.645], [5.192, 0.51, 12.27], [3.104, 3.962, 6.912], [10.063, 6.217, 13.662], [5.751, 8.433, 11.068], [0.523, 8.422, 10.53], [9.898, 6.123, 10.367], [0.459, 8.695, 12.131], [3.913, 1.36, 11.8], [7.579, 2.599, 9.993], [4.598, 0.019, 7.434], [3.506, 0.895, 5.132], [0.924, 6.164, 6.807], [7.426, 4.479, 6.189], [9.435, 8.549, 8.506], [2.029, 5.211, 16.598], [5.402, 8.933, 9.548], [1.912, 10.171, 6.737], [0.801, 6.593, 8.376], [9.848, 1.529, 6.14], [0.685, 7.272, 12.966], [8.148, 8.401, 13.049], [3.828, 8.836, 5.572], [9.14, 1.459, 11.921], [4.62, 3.964, 6.245], [1.219, 1.001, 11.158], [4.348, 4.524, 10.809], [10.354, 7.432, 9.409], [3.237, 8.404, 8.09], [6.6, 0.836, 11.565], [8.624, 6.861, 13.258], [4.845, 9.435, 11.974], [2.745, 1.228, 10.663], [7.57, 10.186, 7.389], [0.755, 2.076, 13.471], [2.565, 8.672, 6.616], [9.533, 9.238, 12.673], [9.697, 3.078, 6.546], [0.181, 2.009, 11.964], [2.097, 7.87, 15.166], [5.541, 5.33, 11.491], [2.15, 1.126, 6.015], [9.974, 0.565, 7.453], [9.91, 5.659, 6.423], [6.497, 2.114, 6.776], [3.026, 4.231, 9.934], [7.138, 0.727, 6.205], [7.99, 1.267, 10.807], [8.919, 4.444, 6.894], [8.658, 4.427, 8.513], [4.135, 9.626, 8.718], [7.343, 4.083, 9.431], [7.264, 8.487, 11.648], [0.265, 4.908, 11.11], [6.092, 4.233, 8.391], [1.869, 9.376, 12.618], [2.488, 2.455, 6.911], [8.942, 10.105, 8.271], [6.124, 3.7, 6.848], [1.508, 7.546, 6.133], [8.492, 1.073, 5.36], [6.941, 5.01, 10.728], [8.554, 0.185, 9.74], [10.414, 4.968, 12.7], [3.309, 4.565, 8.377], [6.03, 0.002, 5.26], [0.724, 1.404, 5.283], [2.736, 2.655, 9.925], [3.664, 2.758, 23.05], [5.415, 3.875, 23.331], [0.168, 5.285, 22.849], [5.408, 5.246, 24.8], [3.939, 9.287, 19.295], [7.211, 10.154, 20.676], [7.207, 2.908, 20.825], [7.167, 1.292, 24.44], [7.165, 0.035, 22.859], [8.527, 1.298, 20.908], [1.914, 10.496, 24.812], [2.882, 6.903, 16.698], [7.162, 8.009, 23.041], [5.426, 4.055, 21.176], [1.944, 6.385, 20.588], [0.564, 4.335, 18.816], [0.085, 4.76, 16.832], [4.04, 0.403, 20.628], [0.959, 7.878, 19.751], [2.023, 2.667, 19.406], [3.653, 5.286, 22.849], [1.355, 1.731, 15.42], [8.918, 3.874, 23.334], [8.911, 5.248, 24.801], [1.423, 9.32, 21.015], [9.894, 6.722, 19.945], [8.92, 10.496, 24.811], [5.415, 10.496, 24.814], [5.412, 9.126, 23.341], [3.735, 5.233, 20.652], [3.662, 0.034, 22.857], [1.985, 3.927, 21.108], [0.167, 2.759, 23.052], [3.658, 6.537, 24.435], [1.915, 3.876, 23.337], [0.0, 0.416, 20.733], [0.166, 0.036, 22.853], [0.161, 8.01, 23.044], [5.418, 2.439, 24.86], [1.907, 7.689, 24.864], [6.291, 2.064, 16.98], [4.634, 6.916, 19.976], [3.567, 4.27, 18.889], [3.666, 1.289, 24.44], [2.193, 1.247, 20.869], [8.922, 4.012, 21.211], [8.776, 1.27, 17.276], [1.918, 2.438, 24.868], [5.413, 7.686, 24.862], [8.981, 9.334, 21.2], [3.916, 1.738, 18.987], [7.16, 6.539, 24.43], [7.371, 6.804, 16.852], [7.158, 5.285, 22.845], [4.432, 3.074, 17.443], [8.913, 9.127, 23.337], [0.167, 1.288, 24.441], [0.101, 3.079, 15.995], [6.406, 8.508, 19.043], [0.115, 5.057, 20.632], [7.169, 2.76, 23.047], [8.908, 7.689, 24.861], [7.58, 2.834, 18.874], [5.89, 4.784, 17.481], [1.911, 9.127, 23.338], [3.66, 8.009, 23.05], [5.859, 1.352, 20.841], [2.648, 2.442, 16.83], [1.912, 5.247, 24.811], [8.916, 2.439, 24.867], [5.429, 9.405, 21.31], [0.161, 6.541, 24.434], [8.854, 9.313, 16.678], [7.341, 8.904, 14.358], [9.683, 10.428, 17.362], [4.662, 7.63, 17.572], [2.992, 7.802, 13.421], [4.385, 10.431, 14.93], [4.411, 8.928, 14.487], [4.405, 6.194, 14.924], [5.506, 4.86, 13.08], [10.214, 5.958, 15.202], [7.368, 1.641, 17.952], [1.692, 7.741, 17.949], [8.423, 4.628, 16.998], [7.045, 0.325, 18.649], [2.995, 0.5, 14.858], [5.305, 0.687, 13.891], [0.039, 3.309, 10.928], [4.634, 3.7, 15.242], [6.79, 8.786, 16.478], [4.913, 8.114, 19.053], [0.295, 1.783, 19.335], [0.368, 0.275, 16.472], [5.231, 4.935, 14.63], [6.724, 5.113, 15.155], [7.104, 5.286, 16.73], [10.062, 9.911, 18.753], [5.056, 10.418, 16.274]]}, "structure_after_r2SCAN": {"cell_angstrom": [10.5, 10.5, 30.0], "elements": "O Si O O O Si Si Si Si O O Si O O O O Si O O O O O O Si O Si O O O O O Si O O O O Si O O Si O O Si O Si Si O O O Si Si Si Si O Si Si O Si O O O Si Si O O O O O O O O O O Hf O O O Hf Hf Hf O O O Hf O O O O Hf Hf Hf Hf O Hf Hf O O O O O Hf Hf O O O Hf Hf Hf O O O O O O O Hf O O O O O O O Hf O O Hf Hf Hf O O Hf O O O O Hf O O O O O O Hf O O P O Po P O O O O P O O O O O O O Po P O O P O P O O", "tags": "100111011111110000011000110101110111101010111000010100011101000001110001222211122121211111112122112221212221222211121112211212122111221122112212111111111111111111111111111", "positions_angstrom": [[5.249, 7.021, 11.27], [4.524, 10.298, 5.796], [1.972, 4.996, 6.342], [3.21, 0.049, 9.655], [1.87, 5.17, 10.628], [5.232, 0.591, 12.205], [3.104, 3.962, 6.912], [10.166, 6.449, 13.519], [5.824, 8.516, 10.996], [0.654, 8.529, 10.381], [9.922, 6.23, 10.365], [0.565, 8.86, 11.971], [3.905, 1.369, 11.75], [7.564, 2.629, 9.956], [4.598, 0.019, 7.434], [3.506, 0.895, 5.132], [0.924, 6.164, 6.807], [7.426, 4.479, 6.189], [9.435, 8.549, 8.506], [2.149, 5.562, 16.301], [5.434, 9.001, 9.495], [1.912, 10.171, 6.737], [0.801, 6.593, 8.376], [9.848, 1.529, 6.14], [0.798, 7.43, 12.759], [8.242, 8.575, 12.876], [3.828, 8.836, 5.572], [9.147, 1.583, 11.885], [4.62, 3.964, 6.245], [1.158, 1.078, 11.018], [4.388, 4.601, 10.757], [10.394, 7.488, 9.387], [3.237, 8.404, 8.09], [6.62, 0.867, 11.465], [8.723, 7.04, 13.061], [4.92, 9.49, 11.95], [2.724, 1.251, 10.626], [7.57, 10.186, 7.389], [0.879, 2.282, 13.288], [2.565, 8.672, 6.616], [9.625, 9.403, 12.467], [9.697, 3.078, 6.546], [0.189, 2.134, 11.855], [2.115, 8.136, 14.931], [5.588, 5.438, 11.379], [2.15, 1.126, 6.015], [9.974, 0.565, 7.453], [9.91, 5.659, 6.423], [6.497, 2.114, 6.776], [3.044, 4.273, 9.935], [7.138, 0.727, 6.205], [8.02, 1.32, 10.768], [8.919, 4.444, 6.894], [8.658, 4.427, 8.513], [4.135, 9.626, 8.718], [7.349, 4.109, 9.412], [7.352, 8.586, 11.468], [0.297, 5.014, 11.091], [6.092, 4.233, 8.391], [1.956, 9.587, 12.438], [2.488, 2.455, 6.911], [8.942, 10.105, 8.271], [6.124, 3.7, 6.848], [1.508, 7.546, 6.133], [8.492, 1.073, 5.36], [6.993, 5.1, 10.654], [8.592, 0.224, 9.725], [10.495, 5.102, 12.681], [3.309, 4.565, 8.377], [6.03, 0.002, 5.26], [0.724, 1.404, 5.283], [2.761, 2.7, 9.935], [3.906, 3.192, 22.692], [5.656, 4.308, 22.973], [0.409, 5.718, 22.491], [5.649, 5.679, 24.442], [4.143, 9.706, 18.965], [7.465, 10.602, 20.368], [7.422, 3.357, 20.489], [7.408, 1.725, 24.083], [7.406, 0.469, 22.501], [8.77, 1.727, 20.552], [2.155, 10.929, 24.455], [2.986, 7.251, 16.471], [7.403, 8.442, 22.684], [5.64, 4.487, 20.801], [2.12, 6.824, 20.228], [0.756, 4.675, 18.534], [0.226, 5.092, 16.61], [4.268, 0.82, 20.319], [1.071, 8.31, 19.459], [2.218, 3.056, 19.036], [3.894, 5.719, 22.491], [1.483, 2.082, 15.261], [9.159, 4.307, 22.976], [9.152, 5.682, 24.443], [1.665, 9.744, 20.677], [10.046, 7.092, 19.599], [9.161, 10.93, 24.453], [5.656, 10.93, 24.456], [5.653, 9.56, 22.983], [3.918, 5.636, 20.332], [3.903, 0.468, 22.499], [2.217, 4.353, 20.765], [0.408, 3.192, 22.694], [3.899, 6.97, 24.077], [2.156, 4.31, 22.98], [0.241, 0.848, 20.396], [0.408, 0.47, 22.495], [0.402, 8.444, 22.687], [5.66, 2.872, 24.502], [2.148, 8.123, 24.506], [6.523, 2.449, 16.599], [4.828, 7.336, 19.68], [3.745, 4.693, 18.543], [3.907, 1.723, 24.083], [2.405, 1.672, 20.515], [9.15, 4.425, 20.852], [8.973, 1.61, 16.951], [2.159, 2.872, 24.51], [5.654, 8.12, 24.505], [9.237, 9.751, 20.837], [4.198, 2.145, 18.7], [7.401, 6.973, 24.072], [7.5, 7.168, 16.571], [7.399, 5.718, 22.487], [4.622, 3.434, 17.202], [9.154, 9.56, 22.979], [0.408, 1.721, 24.083], [0.199, 3.44, 15.702], [6.582, 8.867, 18.635], [0.332, 5.482, 20.324], [7.41, 3.193, 22.689], [9.149, 8.122, 24.504], [7.774, 3.189, 18.532], [6.058, 5.156, 17.288], [2.152, 9.56, 22.98], [3.901, 8.443, 22.692], [6.098, 1.777, 20.526], [2.741, 2.812, 16.698], [2.153, 5.68, 24.453], [9.157, 2.873, 24.51], [5.678, 9.818, 20.934], [0.402, 6.974, 24.076], [8.97, 9.647, 16.43], [7.418, 9.107, 14.136], [9.838, 10.753, 17.069], [4.79, 7.995, 17.268], [3.122, 8.106, 13.281], [4.456, 10.728, 14.873], [4.422, 9.208, 14.493], [4.546, 6.497, 14.694], [5.619, 5.011, 12.949], [10.295, 6.364, 15.073], [7.56, 2.013, 17.603], [1.815, 8.15, 17.663], [8.578, 5.01, 16.794], [7.219, 0.698, 18.299], [3.102, 0.85, 14.704], [5.416, 0.874, 13.79], [0.001, 3.44, 10.844], [4.724, 4.006, 15.08], [6.927, 9.128, 16.325], [5.07, 8.508, 18.735], [0.53, 2.116, 18.898], [0.517, 0.552, 16.155], [5.354, 5.223, 14.47], [6.851, 5.4, 14.961], [7.258, 5.647, 16.517], [10.235, 10.258, 18.455], [5.124, 10.785, 16.205]]}, "run_times": ["melt and quench of 2 cells with the learned potential PET-MAD, 64 runs (171 atoms): 2,550 to 6,141 s each on 4 vCPUs (AMD EPYC, Intel Xeon).", "r²SCAN relaxation, 126 runs (171 atoms): 370 to 3,231 s each on 16 vCPUs (AMD EPYC, Intel Xeon).", "HSE06 single point, 4 runs (171 atoms): 713 to 1,000 s each on 16 vCPUs (AMD EPYC)."]}